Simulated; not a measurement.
{"formula": "Zr5Fe2", "space_group": "C2/c", "property": "plasma frequency and Fermi velocity", "method": {"name": "r²SCAN", "program": "The DFT code and BoltzTraP2 26.3.1", "known_error": "In our tests on 28 metals, its plasma frequencies missed the measured ones by 13% in the median and were mostly too high, most of all in the magnets Fe and FeSn, at 1.7 and 2.6 times the measured."}, "notes": ["BoltzTraP2 interpolated the bands from 1652 irreducible k-points. The sums over the Fermi surface are at 300 K, without spin–orbit coupling. The plasma frequency is Drude's, unscreened. All electrons are taken to have one mean free path λ, which isn't calculated. Correlations that make electrons heavier are left out.", "These are the figures of the magnetic order that is given, and can change much with that order.", "The remaining notes are on the crystal's structure and ground state.", "r²SCAN puts the magnetic metals Cr, Fe and Co too low in energy beside many of their compounds, so one that has been made can seem unstable, most of all where that element is among its competing phases."], "caution": "The crystal's structure or ground state is in some doubt; see the notes after the results.", "structure": {"cell": {"a": 14.936, "b": 5.905, "c": 6.321, "beta": 95.29}, "sites": [["Zr", "4e", 0, 0.0713, 0.25], ["Zr", "8f", 0.0931, 0.3854, 0.9162], ["Zr", "8f", 0.2193, 0.0674, 0.316], ["Fe", "8f", 0.1117, 0.2099, 0.5691]], "relaxed_in": "r²SCAN", "starting_structure": "a calculated one from the Alexandria database"}, "values": {"plasma_frequency_eV": 1.82, "rms_fermi_velocity_1e5_m_per_s": 1.56, "resistivity_times_mean_free_path_1e-16_ohm_m2": 25.0, "lowest_plasma_frequency_eV": 1.43, "highest_plasma_frequency_eV": 2.1, "resistivity_times_mean_free_path_along_best_axis_1e-16_ohm_m2": 19.7, "resistivity_times_mean_free_path_along_worst_axis_1e-16_ohm_m2": 36.3}, "ground_state": {"method": "r²SCAN", "program": "dft", "energy_above_hull_meV_per_atom": 136, "magnetic_order": "antiferromagnetic"}, "notes_on_the_results": {"notes": ["The plasma frequency is 2.10 eV at 22° from [101], 1.88 at 22° from [10−1] and 1.43 along b, with a root mean square of 1.82. On their own k-mesh, these sums have 1.04 states per eV and atom at the Fermi level.", "The resistivity times λ is 19.7 × 10⁻¹⁶ Ω m² at 20° from [101], 24.0 at 24° from [10−1] and 36.3 along b, with a harmonic mean of 25.0.", "The remaining notes are on the crystal's structure and ground state.", "DFT often gives a metal weak moments that the real one lacks, so this one's may not be real."]}, "run_times": {"this_property": ["r²SCAN single point with band energies, 11 runs (14 atoms, 360 k-points, spin-polarised): from 94 s (bands at 82 k-points) to 3.6 min (bands at 320 k-points) on 16 vCPUs (AMD EPYC), summing to 30 min.", "BoltzTraP2, band interpolation and Boltzmann transport, 4 runs (14 atoms, 18 bands): from 4 s (82 irreducible k-points) to 21 s (1,652 irreducible k-points) on 4 vCPUs (AMD EPYC), summing to 36 s.", "Together these used 8.0 vCPU-hours."]}}